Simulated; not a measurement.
{"formula": "K3CePu2Se6", "space_group": "C2/m", "property": "Bader charges", "method": {"name": "r²SCAN+rVV10, with Bader's analysis of the density", "program": "our DFT code", "known_error": "In our tests on over 100 crystals, our DFT code's and VASP's mean charges of an element differed by 0.01 e in the median, and by about 0.3 e at most, in perchlorates, where our DFT code's match a calculation with all the electrons."}, "notes": ["A Bader charge is not an oxidation state: in a salt it's usually smaller, and in an alloy it also counts how the atoms share the space.", "Our own script averages the atoms' charges, and gives any maximum of the density on a bond between two like atoms of a non-metal or metalloid to those atoms.", "The values leave out spin–orbit coupling.", "The remaining notes are on the crystal's structure and ground state.", "r²SCAN leaves the 4f electron of trivalent Ce at the Fermi level, which can make an insulator a metal. A partly filled 4f shell has several states in r²SCAN, and a calculation can end in one that is up to 0.1 eV per atom above the lowest.", "A partly filled 5f shell has several states in r²SCAN, and a calculation can end in one that is up to 0.1 eV per atom above the lowest, with another gap and another ranking of the magnetic orders.", "r²SCAN puts the filled 5f levels of plutonium too high and the empty ones too low, so the real gap may be much wider than r²SCAN's.", "r²SCAN+rVV10 can choose the wrong magnetic order, or give one to a crystal that really has none."], "caution": "The crystal's structure or ground state is in some doubt; see the notes after the results.", "structure": {"cell": {"a": 7.454, "b": 13.026, "c": 7.92, "beta": 108.46}, "sites": [["K", "2a", 0, 0, 0], ["K", "4g", 0, 0.334, 0], ["Ce", "2d", 0, 0.5, 0.5], ["Pu", "4h", 0, 0.1668, 0.5], ["Se", "4i", 0.2323, 0, 0.7112], ["Se", "8j", 0.239, 0.3316, 0.7113]], "relaxed_in": "r²SCAN+rVV10", "starting_structure": "a calculated one from the Alexandria database"}, "values": {"mean_charges_e": {"K": 0.8, "Ce": 1.81, "Pu": 1.75, "Se": -1.28}, "mean_basin_volumes_Å3": {"K": 21.6, "Ce": 21.4, "Pu": 21.9, "Se": 39.1}}, "ground_state": {"method": "r²SCAN+rVV10", "program": "our DFT code", "energy_above_hull_meV_per_atom": 0, "magnetic_order": "ferromagnetic", "kind_of_order_is_decided_in_this_method": false}, "notes_on_the_results": {"notes": ["The remaining notes are on the crystal's structure and ground state.", "The ground state's moments on plutonium are the spins alone, without the orbital moments that spin–orbit coupling brings. The real moments on plutonium, and their order, may be quite different, or they may vanish.", "The magnetic order is undecided, since the lowest states are too close to rank with confidence."]}, "run_times": {"this_property": ["Our DFT code, r²SCAN+rVV10 single point with Bader charges (12 atoms, 160 k-points, spin-polarised): 13 min on 16 vCPUs (Intel Xeon)."]}}